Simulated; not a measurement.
{"what": "The passage of one Sc atom through monolayer 1H-NbS₂ with one S vacancy in the upper face.", "series": ["Metals through monolayer 1H-NbS₂ with one S vacancy in the upper face (the metal changes)", "Sc through openings in monolayer 1H-NbS₂ (the opening changes)", "Sc through sheets with one chalcogen vacancy in the upper face (the sheet changes)"], "method": "Plane-wave PAW DFT in our DFT code, with a smooth cutoff about 330 eV, Gaussian smearing of 0.1 eV, a dipole correction and a search for lower electronic states at each minimum and top. Structures, and every value that names no other method, are from rev-vdW-DF2 on a shifted 2×2 k-mesh, at its own lattice constant. The values of r²SCAN+rVV10, RPBE are single points at those structures, and not their own minima or saddles. RPBE has no dispersion. In our tests r²SCAN+rVV10 made cells of this sheet magnetic with no guest, which is probably false and makes that method's values noisy. Each value under energies includes the change that rev-vdW-DF2 gave on a shifted 4×4 k-mesh. The periodic cell is neutral, with one guest, and the sheet free-standing, with no substrate, metal film or field. Energies are static, with no zero-point or thermal terms, and with collinear spin and no spin–orbit coupling.", "search": "The learned potential PET-MAD-S 1.6 proposed the structures: it dropped the atom on up to ten spots of each face (or of one, where they're alike) and put it at 16 random places in the sheet, all within 2.5 Å of the defect's middle, and relaxed 14 ways through, of which 2 had their minima relaxed in DFT. The minima and tops given here were then relaxed in rev-vdW-DF2, with every atom free and the cell fixed, the tops by a climbing elastic band. The atom was also dropped into the widest channel in rev-vdW-DF2 itself. The path is the lowest over all those hops, which may be joined through copies by symmetry. Hops that looked far lower than the highest weren't climbed. No path was tried on which the atom stays behind in place of one of the sheet's, so a lower route may exist.", "lab_check": "The barriers are unchecked, as we found no measured one for a metal's passage through a known opening. Against related measurements, mostly on supported sheets or bulk crystals, r²SCAN+rVV10 missed two of our marks. Taking a top under the free atom's energy plus 0.3 eV as passable, it gave 4 of 5 reported outcomes (3 of them inferred with DFT's help), but not the only one that was blocked, Au at bilayer silica. For K on graphene it gave a binding 46% (0.46 eV) stronger, and a height just over 7% lower, than those on graphite, against marks of 25% and 7%. It met our marks on 6 bond lengths in graphene's holes (1.2% off on average; 4 are EXAFS fits of N-doped carbon powders) and on adatoms' sites and magnetism (5 of 6 right, but not Co's site).", "known_errors": "The search can miss a lower path or minimum. A second one, with other random starts and twice the effort, moved 5 of 58 random cases' barriers by over 0.1 eV: one down by 0.4 eV (53%), and four up by 8 to 14%. Another learned potential led DFT to a barrier over 0.1 eV lower in 2 of 27 (by 4 to 5%), and to such a deeper minimum in 1 of 28 (by 7% of its binding). Cells about twice as large moved 10 barriers by 0.05 eV on average (1.5% of their mean, but 45% of the smallest), and their binding energies by up to 7%, though the cases that depend most on the k-mesh weren't among them. In 4 cases VASP, on the same structures, differed by up to 0.02 eV in the barrier (at most 8%) and up to 0.13 eV in the binding energy (29% of that one).", "definitions": "A minimum counts if the guest has pulled none of the sheet's atoms from its place and lies within 3.3 Å of the defect's axis, or else only where no other was found. A landing is the lowest such one that an atom dropped from that side relaxed into, which can lie within the sheet, or at which the proposed paths stopped at over 2.1 Å from the middle on that side, if the way from there has the same top. A barrier is the path's top over that landing, so it leaves out the energy to get away again afterwards. The binding energy is the free atom's and the empty sheet's, less that of the deepest minimum that counts, which needn't lie on the path. A height is over the sheet's middle plane, as that lies about the atom. The solid metal is hcp Sc.", "empty_sheet": {"cell": "Nb16S31", "unstrained_lattice_constant_A": 3.332, "faces_are_alike": false, "widest_straight_channel_radius_to_the_nuclei_A": 1.91, "cell_moment_muB": {"rev-vdW-DF2": 0.0, "r²SCAN+rVV10": 0.02, "RPBE": 0.0}, "work_function_of_the_upper_face_eV": 6.08, "about": "This is the lowest form that was found from starts near the plain cut. One whose atoms have hopped to other sites could be lower.", "largest_move_as_the_opening_relaxed_A": 0.56}, "free_atom_moment_muB": {"rev-vdW-DF2": 1.0, "r²SCAN+rVV10": 1.0, "RPBE": 1.0}, "energies": {"barrier_from_above_eV": {"rev-vdW-DF2": 2.49, "r²SCAN+rVV10": 2.62, "RPBE": 2.52}, "barrier_from_below_eV": {"rev-vdW-DF2": 2.49, "r²SCAN+rVV10": 2.61, "RPBE": 2.52}, "binding_energy_eV": {"rev-vdW-DF2": 6.14, "r²SCAN+rVV10": 6.34, "RPBE": 5.55}, "top_over_the_free_atom_eV": {"rev-vdW-DF2": -3.65, "r²SCAN+rVV10": -3.72, "RPBE": -3.04}, "deepest_minimum_over_the_solid_metal_eV": {"rev-vdW-DF2": -2.02}, "top_over_the_solid_metal_eV": {"rev-vdW-DF2": 0.46}, "deepest_minimum_over_an_adatom_on_the_perfect_sheet_eV": {"rev-vdW-DF2": 0.75, "r²SCAN+rVV10": 0.35, "RPBE": 0.6}, "top_over_an_adatom_on_the_perfect_sheet_eV": {"rev-vdW-DF2": 3.24, "r²SCAN+rVV10": 2.96, "RPBE": 3.12}}, "agreement": {"barrier_from_above": "The 3 functionals span 0.13 eV (5% of rev-vdW-DF2's value), and agree on the sign.", "binding_energy": "The 3 functionals span 0.79 eV (13% of rev-vdW-DF2's value), and agree on the sign.", "top_over_the_free_atom": "The 3 functionals span 0.68 eV (19% of rev-vdW-DF2's value), and agree on the sign."}, "rates": {"about": "log₁₀ of the passages a second of an atom at the upper landing, by Arrhenius's law with an assumed, and not calculated, attempt frequency of 10¹³ per second. It leaves out getting away on the far side, and the atom's leaving by easier ways.", "at_100_C": {"rev-vdW-DF2": -20.6, "r²SCAN+rVV10": -22.4, "RPBE": -21.0, "spread_in_decades": 1.8}, "at_400_C": {"rev-vdW-DF2": -5.6, "r²SCAN+rVV10": -6.6, "RPBE": -5.9, "spread_in_decades": 1.0}}, "landing_from_above": {"height_A": 2.63, "nearest_neighbours_A": {"S": [2.33, 2.35, 2.35], "Nb": [3.27, 3.27, 3.34]}, "guest_hirshfeld_moment_muB": 0.0, "guest_bader_charge_e": 1.57, "largest_move_of_a_sheet_atom_A": 2.31, "cell_moment_muB": {"rev-vdW-DF2": 0.0, "r²SCAN+rVV10": 1.13, "RPBE": 1.0}, "work_function_of_the_upper_face_eV": 5.02}, "landing_from_below": {"height_A": -2.65, "nearest_neighbours_A": {"S": [2.33, 2.35, 2.35], "Nb": [3.27, 3.27, 3.34]}, "guest_hirshfeld_moment_muB": 0.0, "guest_bader_charge_e": 1.57, "largest_move_of_a_sheet_atom_A": 0.4, "cell_moment_muB": {"rev-vdW-DF2": 0.0, "r²SCAN+rVV10": 1.13, "RPBE": 1.01}, "work_function_of_the_upper_face_eV": 6.06}, "top_of_the_path": {"height_A": 1.01, "nearest_neighbours_A": {"S": [2.43, 2.43, 2.46, 2.48], "Nb": [3.16, 3.23, 3.26, 3.35]}, "guest_hirshfeld_moment_muB": 0.0, "guest_bader_charge_e": 1.64, "sheet_bonds_opened": ["Nb–S from 2.38 to 4.49 Å", "Nb–S from 2.42 to 4.04 Å", "Nb–S from 2.50 to 4.84 Å"], "sheet_bonds_made": ["Nb–S from 5.15 to 2.77 Å", "Nb–S from 3.96 to 2.43 Å", "Nb–S from 4.30 to 2.88 Å"], "largest_move_of_a_sheet_atom_A": 2.29, "cell_moment_muB": {"rev-vdW-DF2": 0.0, "r²SCAN+rVV10": 0.32, "RPBE": 0.0}, "work_function_of_the_upper_face_eV": 5.43, "energy_of_bending_the_sheet_alone_eV": 4.33}, "lower_minimum_away_from_the_opening": {"under_the_deepest_that_counts_eV": 0.19, "height_A": 2.66, "from_the_axis_A": 3.88, "nearest_neighbours_A": {"S": [2.32, 2.35, 2.35], "Nb": [3.23, 3.27, 3.27]}}, "path": {"about": "From above to below, in rev-vdW-DF2, without the finer mesh. Energies count from the landing from above, and the images' include the smearing's entropy.", "steps": [{"minimum_eV": 0.0, "height_A": 2.63, "nearest_neighbours_A": {"S": [2.33, 2.35, 2.35], "Nb": [3.27, 3.27, 3.34]}}, {"hop": "climbed", "top_eV": 1.26, "images_height_A": [2.63, 2.2, 1.66, 1.68, 1.72, 1.77], "images_eV": [0.0, 0.47, 0.87, 1.15, 1.27, 1.21], "images_cell_moment_muB": [0, 0, 0, 0, 0, 0]}, {"minimum_eV": 1.2, "height_A": 1.77, "nearest_neighbours_A": {"S": [2.4, 2.51, 2.6, 2.62], "Nb": [2.93, 3.3, 3.49]}}, {"hop": "climbed", "top_eV": 2.5, "images_height_A": [1.77, 2.3, 2.31, 2.11, 1.63, 1.01, 0.1, 0.46, 0.37], "images_eV": [1.21, 2.0, 1.7, 1.29, 2.22, 2.52, 2.03, 2.22, 2.15], "images_cell_moment_muB": [0, 0, 0, 0, 0, 0, 0, 0, 0], "its_dips_relaxed": [{"minimum_eV": 1.2, "height_A": 1.77, "nearest_neighbours_A": {"S": [2.4, 2.51, 2.59, 2.62], "Nb": [2.93, 3.3, 3.49]}}, {"minimum_eV": 1.73, "height_A": -0.81, "nearest_neighbours_A": {"S": [2.36, 2.4, 2.42, 2.61, 2.69], "Nb": [2.9, 3.14, 3.38, 3.46]}}]}, {"minimum_eV": 2.12, "height_A": 0.37, "nearest_neighbours_A": {"S": [2.42, 2.43, 2.48, 2.62, 2.69], "Nb": [3.23, 3.31, 3.32, 3.42]}}, {"hop": "climbed", "top_eV": 2.42, "images_height_A": [0.37, -0.15, -1.18, -1.52, -1.22, -1.92, -1.94, -2.48, -2.65], "images_eV": [2.15, 2.44, 2.01, 1.98, 1.44, 1.28, 0.76, 0.35, 0.0], "images_cell_moment_muB": [0, 0, 0, 0, 0, 0, 0, 0, 0]}, {"minimum_eV": 0.0, "height_A": -2.65, "nearest_neighbours_A": {"S": [2.33, 2.35, 2.35], "Nb": [3.27, 3.27, 3.34]}}], "crosses_this_far_from_the_axis_A": 1.7, "higher_paths_tops_eV": [2.52]}, "structures": {"about": "Cartesian positions in Å, from rev-vdW-DF2, of the guest and of 24 of the sheet's atoms about its way.", "cell": [[13.329, 0.0, 0.0], [-6.664, 11.543, 0.0], [0.0, 0.0, 17.0]], "empty": ["Nb -1.89 1.09 -0.05", "S 0.00 0.00 -1.00", "Nb -3.37 3.80 0.00", "S -1.65 2.89 1.57", "S -1.70 2.93 -1.62", "Nb 0.01 -2.19 -0.06", "S 1.67 -2.87 1.56", "S 1.69 -2.93 -1.63", "Nb 1.90 1.09 -0.06", "S 3.32 -0.01 1.56", "S 3.38 0.00 -1.63", "Nb 0.00 3.83 -0.02", "S 1.65 2.88 1.57", "S 1.69 2.93 -1.63", "S 0.00 5.74 1.56", "S 0.00 5.76 -1.57", "Nb 3.33 -1.92 -0.03", "Nb 3.37 3.80 0.00", "Nb -4.98 1.02 0.00", "S -3.33 -0.01 1.57", "S -3.38 0.00 -1.62", "Nb -3.31 -1.92 -0.02", "S -1.67 -2.87 1.57", "S -1.69 -2.93 -1.63"], "landing_from_above": ["Sc 0.00 1.80 2.61", "Nb -1.78 1.01 -0.02", "S 0.00 -0.13 1.31", "Nb -3.35 3.85 -0.08", "S -1.78 2.96 1.59", "S -1.63 2.85 -1.59", "Nb 0.00 -2.08 -0.10", "S 1.66 -2.92 1.50", "S 1.67 -2.86 -1.68", "Nb 1.78 1.01 -0.02", "S 3.34 -0.01 1.56", "S 3.29 0.01 -1.63", "Nb 0.00 3.88 0.00", "S 1.78 2.96 1.59", "S 1.63 2.85 -1.59", "S 0.00 5.80 1.53", "S 0.00 5.73 -1.61", "Nb 3.30 -1.91 -0.06", "Nb 3.35 3.85 -0.08", "Nb -4.96 0.97 -0.06", "S -3.34 -0.01 1.56", "S -3.29 0.01 -1.63", "Nb -3.30 -1.91 -0.06", "S -1.66 -2.92 1.50", "S -1.67 -2.86 -1.68"], "landing_from_below": ["Sc 0.00 1.80 -2.68", "Nb -1.77 1.01 -0.05", "S 0.00 -0.13 -1.38", "Nb -3.35 3.85 0.02", "S -1.63 2.85 1.52", "S -1.78 2.96 -1.66", "Nb 0.00 -2.08 0.03", "S 1.67 -2.86 1.61", "S 1.66 -2.92 -1.57", "Nb 1.78 1.02 -0.05", "S 3.29 0.01 1.56", "S 3.34 -0.01 -1.63", "Nb 0.00 3.88 -0.06", "S 1.63 2.85 1.52", "S 1.78 2.96 -1.66", "S 0.00 5.73 1.55", "S 0.00 5.80 -1.60", "Nb 3.30 -1.91 -0.01", "Nb 3.34 3.85 0.02", "Nb -4.96 0.97 -0.01", "S -3.29 0.01 1.56", "S -3.34 -0.01 -1.62", "Nb -3.30 -1.91 -0.01", "S -1.67 -2.86 1.61", "S -1.66 -2.92 -1.57"], "top_of_the_path": ["Sc -0.42 1.12 1.16", "Nb -3.63 1.02 1.44", "S 0.03 -0.04 -0.93", "Nb -3.32 3.99 -0.17", "S -2.00 2.87 1.72", "S -1.63 2.85 -1.57", "Nb -0.08 -2.12 0.41", "S 1.78 -2.88 1.70", "S 1.54 -2.81 -1.40", "Nb 2.06 1.15 -0.80", "S 3.26 0.10 1.23", "S 3.56 -0.21 -1.93", "Nb -0.10 4.03 -0.27", "S 1.51 2.69 1.17", "S 1.64 3.13 -1.98", "S -0.03 5.67 1.54", "S 0.05 5.96 -1.65", "Nb 3.40 -1.95 -0.05", "Nb 3.33 3.82 -0.17", "Nb -5.27 1.31 -0.71", "S -1.85 -0.63 2.11", "S -3.16 0.15 -0.70", "Nb -3.24 -2.09 0.51", "S -1.64 -3.40 1.90", "S -1.69 -2.82 -1.27"]}, "run_times": ["relaxation with rev-vdW-DF2 in our DFT code (3 atoms): 11 s on 8 vCPUs (AMD EPYC).", "starting structures, relaxed by the learned potential PET-MAD-S 1.6 (47 atoms): 49 s on 4 vCPUs (AMD EPYC).", "rev-vdW-DF2 relaxations in our DFT code, with searches for lower electronic states, 32 runs (47 to 48 atoms): 53 to 225 s each on 16 vCPUs (AMD EPYC, AMD EPYC 9755, Intel Xeon).", "a search for resting places and paths, by the learned potential PET-MAD-S 1.6 (48 atoms): 753 s on 8 vCPUs (Intel Xeon).", "rev-vdW-DF2 climbing elastic band in our DFT code, with a search for lower electronic states at its top, 6 runs (48 atoms): 234 to 393 s each on 16 vCPUs (AMD EPYC, Intel Xeon).", "single points in our DFT code, with searches for lower electronic states, by rev-vdW-DF2, r²SCAN+rVV10, RPBE, 5 runs (1 to 48 atoms): 42 to 1,389 s each on 16 vCPUs (AMD EPYC, Intel Xeon).", "single points in our DFT code, with searches for lower electronic states, by rev-vdW-DF2 (47 atoms): 208 s on 16 vCPUs (Intel Xeon).", "rev-vdW-DF2 relaxation of the solid metal in our DFT code (2 atoms): 21 s on 8 vCPUs (AMD EPYC)."]}